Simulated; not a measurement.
{"formula": "CdAlRhS4", "space_group": "P4_122", "property": "electric field gradients and quadrupole couplings", "method": {"name": "r²SCAN", "program": "dft", "known_error": "In our tests on 74 crystals, 83 quadrupole couplings of various elements lay typically 10% from the measured ones, and within 25% four times in five, though small ones can be far off."}, "notes": ["The gradients are for atoms at rest. Vzz is the tensor's principal value of largest size. A coupling is the size of eQVzz/h, for the isotope's tabulated quadrupole moment Q (Stone, IAEA, INDC(NDS)-0833, 2021). A site's number counts its element's sites in the structure's order.", "The remaining notes are on the crystal's structure and ground state.", "The gap in r²SCAN is typically 20 to 30% too narrow, by our tests."], "values": {"sites": {"Cd": {"Vzz_1e21_V_per_m2": -0.95, "asymmetry": 0.73}, "Al": {"Vzz_1e21_V_per_m2": -0.98, "asymmetry": 0.02, "Vzz_axis": "at 45° to its shortest bond (to S)", "isotope": "27Al", "quadrupole_coupling_size_MHz": 3.48, "highest_NQR_line_MHz": 1.04}, "Rh": {"Vzz_1e21_V_per_m2": 0.71, "asymmetry": 0.25}, "S1": {"Vzz_1e21_V_per_m2": 4.96, "asymmetry": 0.39, "isotope": "33S", "quadrupole_coupling_size_MHz": 8.33, "highest_NQR_line_MHz": 4.27}, "S2": {"Vzz_1e21_V_per_m2": -5.03, "asymmetry": 0.12, "isotope": "33S", "quadrupole_coupling_size_MHz": 8.44, "highest_NQR_line_MHz": 4.23}}}, "structure": {"cell": {"a": 7.233, "c": 10.233}, "sites": [["Cd", "4c", 0.2576, 0.2576, 0.375], ["Al", "4a", 0, 0.2456, 0], ["Rh", "4b", 0.5, 0.2472, 0], ["S", "8d", 0.0277, 0.2529, 0.7632], ["S", "8d", 0.2521, 0.4635, 0.9818]], "relaxed_in": "r²SCAN", "starting_structure": "a calculated one from the Open Quantum Materials Database"}, "ground_state": {"method": "r²SCAN", "program": "dft", "energy_above_hull_meV_per_atom": 0, "magnetic_order": "none"}, "notes_on_the_results": {"notes": ["Among the atoms of Al, Vzz lies along 4 different directions.", "By Löwdin's projections, Al's p orbital along the axis of Vzz holds 0.58 electrons, and the two across it 0.55 each on average. These counts move charge from anions to cations, so they compare only between sites with like neighbours, and to about 0.03 electron. In our tests an imbalance of under 0.2 electron followed the gradient poorly."]}, "run_times": {"this_property": ["r²SCAN single point with electric field gradients (28 atoms, 72 k-points): 32 s on 4 vCPUs (Intel Xeon).", "r²SCAN single point (28 atoms, 72 k-points): 47 s on 4 vCPUs (Intel Xeon).", "Together these used 5.3 vCPU-minutes."]}}